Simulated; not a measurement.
{"fragment": "SiH2Cl2", "formula": "SiH2Cl2", "face": "Ru(0001)", "about": "Part of a network of reactions for the thermal atomic layer deposition of Ru on itself. The slab was cut from the crystal at rev-vdW-DF2's lattice (a = 2.711, c = 4.276 Å), and is 6.4 Å thick, with its lowest 50% of atoms held. In rev-vdW-DF2's tests of this slab with Cl, CO and an adatom, a finer k-mesh than the energies' moved an energy of adsorption by up to 0.01 eV (0.5%), a wider cell (where the site was the same) by 0.01 eV (0.6%), and more held layers by 0.07 eV (3.3%), where the percentages are of those energies' mean size.", "method": "Plane-wave PAW DFT. rev-vdW-DF2 made the structures and vibrations, from starts that learned potentials proposed, and r²SCAN+rVV10, optB88-vdW and RPBE are single points on those structures. optB88-vdW is close kin to rev-vdW-DF2, so their agreement shows little, and RPBE has no dispersion, so it binds large fragments too weakly. A star marks what is adsorbed. Each fragment is alone in its cell on a clean face, where a film that grows is crowded and rough. Energies are electronic, with no zero-point energy unless they say so. The slab is Ru64, with its lowest 32 atoms held, in a cell of 1.02 nm² by 25 Å, with a dipole correction. Its k-mesh is 2×2 shifted for structures and 3×3 shifted for energies, which are extrapolated from a Gaussian smearing of 0.2 eV. Each energy had a search for lower electronic states. rev-vdW-DF2's also tested for a magnet, and the other methods have spin only where it found one. Free molecules and solids were relaxed in rev-vdW-DF2 too, in cells and meshes of their own, and each method has one cutoff for them and the slab. Atoms count as bonded within 1.22 times the sum of their covalent radii plus 0.1 Å, and hollows of different stacking aren't told apart. Wavenumbers are with the slab held still, so by the reduced mass the stretch of a bond to one of its atoms is too low, by up to about half where that atom is much the lighter.", "search": "The learned potential PET-MAD relaxed 112 starts, which were made by bringing the free molecule down onto the face, so a form that lies behind a barrier isn't among them. It then tried 64 changes to the lowest. Another learned potential relaxed 144 more starts. DFT relaxed 5 of the proposed structures.", "known_errors": ["Against 9 binding energies of H, O and small molecules on Ru, Rh and Ir, derived from measurements, the mean absolute error was 0.33 eV (29% of the mean size) in rev-vdW-DF2, 0.49 (43%) in r²SCAN+rVV10, 0.33 (29%) in optB88-vdW and 0.29 (25%) in RPBE. In rev-vdW-DF2, all of them were too strong. RPBE's error is mostly that of NH₃ and two alkanes, which it binds too weakly or not at all. In rev-vdW-DF2, 7 differences between them of over 0.2 eV (0.61 on average) were 25% off, and 100% had the right sign. So rev-vdW-DF2 missed our pass mark (0.2 eV and 25%, with differences under 50% off and 85% right in sign). Trends between faces are barely tested. No measured case had a halogen, a precursor or a large ligand, or was on Mo or a compound.", "A random 75 early fragments were searched again, about three times as hard and from another seed. In rev-vdW-DF2 that found a state over 0.1 eV lower (3% of a mean formation energy) in 6 of them, by at most 0.8 eV. The larger ones among them had had about 50 to 65 starts on PET-MAD, where later ones have 112."], "first_starts_that_became_something_else_on_PET-MAD": {"SiHCl2* + H*": 48, "SiCl2* + 2 H*": 33, "SiCl* + Cl* + 2 H*": 3, "SiHCl* + Cl* + H*": 2}, "outcome": "No minimum was found in which it stays whole. In rev-vdW-DF2 the lowest of its starts relaxed to SiCl2* + 2 H*.", "run_times": ["a search for a fragment's poses with the learned potential PET-MAD (69 atoms): 374 s on 16 vCPUs (AMD EPYC).", "relaxations with a learned potential, and not DFT (69 atoms): 30 s on one shared H100.", "rev-vdW-DF2 relaxation of a slab, 6 runs (64 to 69 atoms): 29 to 234 s each on 16 vCPUs (AMD EPYC, Intel Xeon).", "rev-vdW-DF2 single point on a slab, with a search for lower electronic states, 2 runs (64 atoms): 18 to 319 s each on 16 vCPUs (AMD EPYC).", "r²SCAN+rVV10 single point on a slab, with a search for lower electronic states (64 atoms): 115 s on 16 vCPUs (AMD EPYC).", "optB88-vdW single point on a slab, with a search for lower electronic states (64 atoms): 35 s on 16 vCPUs (AMD EPYC).", "RPBE single point on a slab, with a search for lower electronic states (64 atoms): 31 s on 16 vCPUs (AMD EPYC)."]}